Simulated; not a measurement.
{"defect": "La in place of Ti", "place": "0.6 Å from the electrode's outer plane at interface 1", "stack": "amorphous HfO₂ and amorphous SiO₂ between TiN(001) electrodes with 1.7 more O per nm²", "series": ["The electrode's outermost Ti site at interface 1, in a stack of amorphous HfO₂ and amorphous SiO₂ between TiN(001) electrodes with 1.7 more O per nm², by what takes it", "La in place of Ti, in a stack of amorphous HfO₂ and amorphous SiO₂ between TiN(001) electrodes with 1.7 more O per nm², by its depth"], "model": "The clean cell has 311 atoms and an area of 116 Å², with sides of 10.8 and 10.8 Å. It repeats the electrode and the oxide with no vacuum, so it's a shorted capacitor with two interfaces, whose outer planes of metal are 23.0 Å apart. The amorphous HfO₂ lies at interface 1 and reaches 12.2 Å from it, and the amorphous SiO₂ at interface 2. The electrode is 5 atomic planes of rock-salt TiN(001). It has r²SCAN's lattice. The oxide has 2 O atoms beyond its formula for each interface. So thin a glass lies partly in layers along the electrodes. The clean stack has fields of its own, which a charged defect feels: its bands fall towards the boundary between the oxides from both sides, by about 1.2 eV through the SiO₂. The learned potential PET-MAD melted the oxide and cooled it over 19 ps to its bulk's density, with springs that kept the electrode whole, the silica fully bonded and the layers from mixing. r²SCAN took the lowest of 3 such stacks, tried 56 local disturbances on it (none of the last round lowered it by over 0.06 eV), and relaxed its atoms and period. It is one model, and a real interface has many structures. A barrier comes from a straight line through the oxide's inner potentials, extended towards the metal, though in a glass they can bend. ", "method": "Plane-wave PAW DFT, with waves that fade out about a cutoff of 510 eV and end at 561, a shifted 2×2×1 k-mesh and 0.2 eV of Gaussian smearing, extrapolated to none. The meta-GGA r²SCAN relaxed all the atoms. The screened hybrid HSE06, the meta-GGA LAK and the GGA PBEsol are single points on its structures. Each functional's last run had a search for lower electronic states, and a free spin unless a note says otherwise. A hybrid gives the oxide the widest gap of these, and is the least suited to the metal. The learned potential PET-MAD relaxed 12 starts at this site. r²SCAN relaxed 1 of the resulting forms. Before r²SCAN's lowest form was chosen, another learned potential relaxed 64 distortions of the best so far, which gave no new form to try. The lattice is the clean stack's. Every formation energy includes r²SCAN's step to a 4×4×1 mesh, which is −0.03 eV. The oxide's band edges are its bulk's in the same functional, lined up by the potential at its inner atoms. A glass's lie in the tails of its bands. The cell is neutral, so any charge on the defect comes from the electrodes, whose Fermi level sets it. Every value is for this cell's 8.6 × 10¹³ defects per cm², with no correction to a lone defect. Inside the oxide that density favours smaller charges, lowers a positive defect's levels and raises a negative one's. No value has vibrations or temperature.", "known_errors": "Against 10 measured barriers for electrons, in stacks with stoichiometric interfaces, HSE06 was 1.34 eV off on average (42% of their size), mostly too low. That failed our check, as it did no better between like cases than predicting no change. Against 8 measured barriers for electrons, in stacks with oxidised interfaces, HSE06 was 0.80 eV off on average (25% of their size), mostly too low. That failed our check, as it did no better between like cases than predicting no change. A defect's shift of the barrier had the measured sign in 9 of 9 cases in HSE06, as a median over sites, though 7 of those medians were under 0.1 eV. No formation energy or size of a shift was checked. Where this model's barriers differ from a real gate's, a defect inside the oxide can take another charge there, and its energy differs by about its charge times that. In r²SCAN, doubling the cell's area (at one k-point) lowered the formation energies of charged defects inside the oxide by 0.07 to 0.21 eV in HfO₂ (four cases, averaging 3.5% of their mean size) and by 0.4 to 0.5 eV in SiO₂ (three, 23%). It moved two in amorphous Al₂O₃ by −0.1 and +0.7 eV, the second of which had rebuilt the small cell's glass, and two at an interface by up to 0.06 eV. A harder search, from other random starts, agreed within 0.02 eV in 22 of 23 sampled cases, and lowered one O vacancy in a glass by 1.4 eV (23%). Both used only PET-MAD. Further starts from another learned potential lowered 5 of 50 cases by over 0.1 eV, by a median of 0.4 eV (19%) and up to 4.8, and the method says whether this case had those. No search annealed, so a lower form can still be missed, above all in a glass.", "conventions": "A formation energy exchanges atoms with double hcp La and hcp Ti. A solid element has its r²SCAN structure and no spin, and a hybrid's energy for a metal is a doubtful zero. Edges and peaks count from the Fermi level, and the near atoms' places from the defect, with z rising through the oxide from interface 1 to 2. The barrier runs from the Fermi level to the oxide's conduction edge. The bands' shift fades towards a far electrode because the two are shorted. The barrier's shift follows that of the bands back to the nearer interface, and a positive one raises the electrode's effective work function.", "the_site_in_the_clean_stack_in_r²SCAN": [{"atom": "Ti118", "bonds_angstrom": ["O 2.05", "N 2.08", "N 2.09", "N 2.12", "N 2.14", "N 2.15"], "bader_charge": 1.92}], "formation_energy_eV": {"HSE06": 3.03, "LAK": 3.32, "r²SCAN": 3.04, "PBEsol": 2.77}, "shift_of_that_barrier_eV": {"HSE06": -0.09, "LAK": -0.09, "r²SCAN": -0.08, "PBEsol": -0.07}, "agreement_of_the_functionals": {"formation_energy": "the same sign in all, with a spread of 0.55 eV, or 18% of its mean size", "shift_of_the_barrier": "the same sign in all, with a spread of 0.02 eV, or 24% of its mean size"}, "relaxed_structure": {"r²SCAN": {"bonds_angstrom": {"La312": {"N113": 2.31, "O214": 2.34, "N107": 2.37, "N108": 2.38, "N114": 2.39, "N84": 2.73, "O181": 3.02}}, "new_bonds_between_host_atoms_angstrom": {"O166–Hf205": 2.54, "O214–Hf230": 2.17}, "largest_move_of_a_host_atom_angstrom": {"within 5 Å": 0.95, "beyond": 0.19}, "near_atoms_angstrom": {"La312": [0.0, 0.0, 0.0], "N113": [0.43, -2.2, -0.57], "O214": [-0.29, -0.03, 2.32], "N107": [2.2, 0.46, -0.73], "N108": [-0.45, 2.27, -0.53], "N114": [-2.23, -0.4, -0.77], "N84": [0.0, 0.04, -2.73], "Hf174": [-0.56, 2.33, 1.8], "O181": [1.48, 2.19, 1.47], "Ti117": [2.55, -1.66, -0.71], "Ti125": [-1.68, -2.56, -0.69], "Hf205": [0.18, -2.25, 2.18], "Ti119": [-2.52, 1.8, -0.73], "Ti110": [1.74, 2.59, -0.67], "O308": [-1.71, -2.33], "O177": [-2.43, 1.68, 1.41], "O217": [2.41, -1.76, 1.63]}}}, "electrons": {"HSE06": {"oxide_edges_nearest_the_defect_in_the_clean_stack_eV": {"valence": -4.18}, "bader_charges": {"La312": 1.85, "N113": -1.78, "N107": -1.7, "N108": -1.83, "N114": -1.71, "N84": -1.82}, "their_changes_from_the_clean_stack": {"N113": 0.08, "O214": -0.03, "N107": 0.03, "N108": 0.05, "N114": 0.03, "N84": 0.07}, "spin_on_the_near_atoms_muB": 0.0, "shift_of_the_oxide's_bands_eV_by_distance_from_that_interface": {"5 Å": -0.1, "8 Å": -0.09, "11 Å": -0.06, "15 Å": -0.05, "18 Å": -0.03}}, "LAK": {"oxide_edges_nearest_the_defect_in_the_clean_stack_eV": {"valence": -3.49}, "bader_charges": {"La312": 1.85, "N113": -1.8, "N107": -1.72, "N108": -1.84, "N114": -1.72, "N84": -1.84}, "their_changes_from_the_clean_stack": {"N113": 0.09, "O214": -0.03, "N107": 0.03, "N108": 0.06, "N114": 0.04, "N84": 0.08}, "spin_on_the_near_atoms_muB": 0.0, "shift_of_the_oxide's_bands_eV_by_distance_from_that_interface": {"5 Å": -0.11, "8 Å": -0.08, "11 Å": -0.06, "15 Å": -0.05, "18 Å": -0.03}}, "r²SCAN": {"oxide_edges_nearest_the_defect_in_the_clean_stack_eV": {"valence": -3.34}, "bader_charges": {"La312": 1.81, "N113": -1.74, "O214": -1.35, "N107": -1.66, "N108": -1.79, "N114": -1.67, "N84": -1.77}, "their_changes_from_the_clean_stack": {"N113": 0.09, "O214": -0.03, "N107": 0.03, "N108": 0.05, "N114": 0.04, "N84": 0.07}, "spin_on_the_near_atoms_muB": 0.0, "shift_of_the_oxide's_bands_eV_by_distance_from_that_interface": {"5 Å": -0.1, "8 Å": -0.08, "11 Å": -0.06, "15 Å": -0.05, "18 Å": -0.03}}, "PBEsol": {"oxide_edges_nearest_the_defect_in_the_clean_stack_eV": {"valence": -2.91}, "bader_charges": {"La312": 1.73, "N113": -1.65, "O214": -1.29, "N107": -1.57, "N108": -1.69, "N114": -1.57, "N84": -1.67}, "their_changes_from_the_clean_stack": {"N113": 0.08, "O214": -0.03, "N107": 0.02, "N108": 0.05, "N114": 0.03, "N84": 0.07}, "spin_on_the_near_atoms_muB": 0.0, "shift_of_the_oxide's_bands_eV_by_distance_from_that_interface": {"5 Å": -0.08, "8 Å": -0.07, "11 Å": -0.05, "15 Å": -0.05, "18 Å": -0.02}}}, "run_times": ["search of the defect's forms with the learned potential PET-MAD (311 atoms): 268 s on 16 vCPUs (AMD EPYC).", "relaxation with r²SCAN, 2 runs (311 atoms): 142 to 484 s each on 16 vCPUs (AMD EPYC).", "single point with r²SCAN, 4 runs (311 atoms): 472 to 1,651 s each on 32 vCPUs (AMD EPYC, AMD EPYC 9755, Intel Xeon).", "relaxations with a learned potential, and not DFT (311 atoms): 12 s on one shared H100.", "single point with HSE06, 2 runs (311 atoms): 339 to 488 s each on one H100.", "run in the DFT code that needed a larger machine (311 atoms): 2,428 s on 60 vCPUs (AMD EPYC).", "single point with LAK, 2 runs (311 atoms): 738 to 2,406 s each on 32 vCPUs (AMD EPYC, AMD EPYC 9755).", "single point with PBEsol, 2 runs (311 atoms): 500 to 1,419 s each on 32 vCPUs (AMD EPYC, AMD EPYC 9755)."]}